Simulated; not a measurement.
{"formula": "Ti6InBi", "space_group": "Amm2", "property": "altermagnetism and spin splitting", "method": {"name": "r²SCAN", "program": "dft", "known_error": "Its classing of a given order agreed with a second analysis for all 137 antiferromagnets in our tests, so it is as sure as the calculated order and structure."}, "notes": ["The values leave out spin–orbit coupling.", "The remaining notes are on the crystal's structure and ground state.", "r²SCAN can give a metal moments that are too large, or that the real one lacks, and can choose the wrong order."], "caution": "The crystal's structure or ground state is in some doubt; see the notes after the results.", "structure": {"cell": {"a": 4.773, "b": 6.231, "c": 9.963}, "sites": [["Ti", "2a", 0, 0, 0], ["Ti", "2b", 0.5, 0, 0.2654], ["Ti", "4d", 0, 0.2572, 0.2222], ["Ti", "4e", 0.5, 0.2624, 0.0423], ["In", "2a", 0, 0, 0.4633], ["Bi", "2b", 0.5, 0, 0.8012]], "relaxed_in": "r²SCAN", "starting_structure": "a calculated one from the Alexandria database"}, "values": {"is_altermagnet": false}, "ground_state": {"method": "r²SCAN", "program": "dft", "energy_above_hull_meV_per_atom": 9, "magnetic_order": "antiferromagnetic"}, "notes_on_the_results": {"notes": ["In the calculated order, spins are parallel out to 3.56 Å, and opposed in all of the Ti1–Ti2 pairs at 4.57 Å and in none of the Ti1–Ti1 pairs at 4.77 Å. An element's sites are numbered as they come in the structure. The real crystal's pattern can be another.", "It isn't an altermagnet, since a translation takes one spin's atoms to the other's, which makes the two spins' bands the same at every k-point. None of the orders that were searched is one.", "The remaining notes are on the crystal's structure and ground state.", "The crystal's relaxation moved far from the starting structure.", "The crystal lies 9 meV per atom above another structure of this formula, one from OQMD in space group Pm-3."]}}